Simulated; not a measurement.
{"formula": "Sr2FeCrAsO3", "space_group": "P4/nmm", "property": "vacancy", "of": {"defect": "Fe vacancy", "charge": 0}, "method": {"name": "r²SCAN supercell, relaxed in a fixed cell", "program": "dft", "known_error": "In 25 pure metals the vacancy's energy was 0.3 eV from the measured one on average and up to 1.1 eV off, and five vacancies other than O's in compounds with a gap were 0.2 to 1.1 eV too low; no alloy or metallic compound was checked, and of magnetic compounds only two oxides, whose O vacancies were 0.3 and 0.9 eV too high."}, "notes": ["It is in an antiferromagnetic supercell of 128 atoms that repeats every 11.2 Å.", "In the compound the chemical potential of Fe is at most its element's, and wherever it is lower, the vacancy costs less by as much.", "This functional tends to spread holes that may really be localised, with a distortion and a deep level, and no starting structure was made to localise a single one.", "Only the neutral defect was calculated, though in a crystal with a gap a charged one may cost less.", "The remaining notes are on the crystal's structure and ground state.", "In square sheets of Fe in tetrahedra, r²SCAN gives moments that are too large, and often a gap. Real crystals with such sheets are mostly metals, with smaller moments or, as in FeSe and LiFeAs, no magnetic order.", "r²SCAN can choose the wrong magnetic order, or give one to a crystal that really has none."], "caution": "Some of these results are doubtful; see the notes after them.", "values": {"formation_energy_with_its_atom_put_in_its_element_eV": 0.6, "the_same_with_no_atom_moved_eV": 0.7, "element_as": "ferromagnetic bcc Fe (space group Im-3m)", "change_of_net_moment_muB": null}, "structure": {"origin_choice": 2, "cell": {"a": 3.931, "c": 15.805}, "sites": [["Sr", "2c", 0.25, 0.25, 0.1967], ["Sr", "2c", 0.25, 0.25, 0.415], ["Fe", "2a", 0.75, 0.25, 0], ["Cr", "2c", 0.25, 0.25, 0.6885], ["As", "2c", 0.25, 0.25, 0.9088], ["O", "2c", 0.25, 0.25, 0.5695], ["O", "4f", 0.75, 0.25, 0.2967]], "relaxed_in": "r²SCAN", "starting_structure": "a calculated one from the Materials Project"}, "ground_state": {"method": "r²SCAN", "program": "dft", "energy_above_hull_meV_per_atom": 0, "magnetic_order": "antiferromagnetic"}, "notes_on_the_results": {"notes": ["Relaxing moves the nearest atoms: 4 As by under 0.01 Å; 4 Fe by 0.03 Å inwards on average.", "It has a net moment of 3.04 μB. This cell's electrons don't divide between the spins in whole numbers, as a lone defect's would, so its moment is unsure. The crystal's gap in r²SCAN is 0.33 eV, and the vacancy leaves 1.0 holes in the valence band or near it. Electrons or holes crowd the band of so small a cell, and an estimate of that, 0.14 eV, has been taken off the energy. Even so, the vacancy's energy can lie 0.5 eV from a lone one's.", "A learned potential (PET-OMat) gave DFT its first guess. It also pushed the atoms around this vacancy to look for other minima, and the lowest that it reached in that way led DFT to the same energy as another starting structure. Six further starting structures for DFT had a new bond between two of the vacancy's anions, or one anion moved into the empty site. Those gave no clearly lower form.", "The remaining notes are on the crystal's structure and ground state.", "In its magnetic order, a distortion strains the crystal by up to 0.5%, which is averaged out in the structure that is given."]}, "run_times": {"this_property": ["The learned potential PET-OMat, relaxations of a supercell with a vacancy (127 atoms, 1 defect position): 76 s on 16 vCPUs (AMD EPYC).", "r²SCAN relaxation in a fixed cell, 9 runs (6 k-points, spin-polarised): from 3.6 min (128 atoms, 4 steps) to 11 min (127 atoms, 14 steps) on 16 vCPUs (AMD EPYC), summing to 67 min.", "r²SCAN single point, 12 runs (spin-polarised): from 16 s (32 atoms, 24 k-points) to 8.4 min (127 atoms, 24 k-points) on 16 vCPUs (AMD EPYC), summing to 37 min.", "Together these used 28 vCPU-hours.", "Its runs, timed or not, include those on the perfect crystal, but not any shared ones behind its element's energy."]}}